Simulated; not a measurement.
{"formula": "ZnNiRhO4", "space_group": "Imma", "property": "plasma frequency and Fermi velocity", "method": {"name": "r²SCAN+U (U = 2.4 eV on Ni)", "program": "The DFT code and BoltzTraP2 26.3.1", "known_error": "In our tests on 28 metals, its plasma frequencies missed the measured ones by 13% in the median and were mostly too high, most of all in the magnets Fe and FeSn, at 1.7 and 2.6 times the measured."}, "notes": ["BoltzTraP2 interpolated the bands from 1530 irreducible k-points. The sums over the Fermi surface are at 300 K, without spin–orbit coupling. The plasma frequency is Drude's, unscreened. All electrons are taken to have one mean free path λ, which isn't calculated. Correlations that make electrons heavier are left out.", "These figures depend on the U, and this method can leave a real Mott insulator metallic.", "These are the figures of the magnetic order that is given, and can change much with that order.", "The remaining notes are on the crystal's structure and ground state.", "r²SCAN+U can choose the wrong magnetic order, or give one to a crystal that really has none."], "caution": "The crystal's structure or ground state is in some doubt; see the notes after the results.", "values": {"plasma_frequency_eV": 1.37, "rms_fermi_velocity_1e5_m_per_s": 1.41, "resistivity_times_mean_free_path_1e-16_ohm_m2": 40.0, "lowest_plasma_frequency_eV": 1.29, "highest_plasma_frequency_eV": 1.5, "resistivity_times_mean_free_path_along_best_axis_1e-16_ohm_m2": 37.2, "resistivity_times_mean_free_path_along_worst_axis_1e-16_ohm_m2": 42.4, "spin_polarisation_of_current_percent": 100}, "structure": {"cell": {"a": 5.84, "b": 6.009, "c": 8.473}, "sites": [["Zn", "4e", 0, 0.25, 0.638], ["Ni", "4c", 0.25, 0.25, 0.25], ["Rh", "4a", 0, 0, 0], ["O", "8h", 0, 0.0216, 0.2332], ["O", "8i", 0.2309, 0.25, 0.003]], "relaxed_in": "r²SCAN+U (U = 2.4 eV on Ni)", "starting_structure": "a calculated one from the Alexandria database"}, "ground_state": {"method": "r²SCAN+U", "program": "dft", "energy_above_hull_meV_per_atom": 6, "magnetic_order": "ferrimagnetic"}, "notes_on_the_results": {"notes": ["The plasma frequency is 1.50 eV along c, 1.32 along b and 1.29 along a, with a root mean square of 1.37.", "The resistivity times λ is 37.2 × 10⁻¹⁶ Ω m² along c, 41.0 along b and 42.4 along a, with a harmonic mean of 40.0.", "The mean plasma frequency is 1.37 eV for the majority spin and 0.01 eV for the minority spin, which add in squares. In these sums the two spins have 0.39 and 0.00 states per eV and atom. With one relaxation time, the current's spin polarisation is 100%, in favour of the majority spin.", "The remaining notes are on the crystal's structure and ground state.", "The crystal comes out as a metal with its U, which suits insulators: a U favours moments, and an order of charges or orbitals that would open a gap can be missed.", "The ground state leaves out spin–orbit coupling, which is strong on Rh, and can change or remove the moments, and with them the order and any gap."]}, "run_times": {"this_property": ["r²SCAN+U single point with band energies, 10 runs (14 atoms, 576 k-points, spin-polarised): from 31 s (bands at 320 k-points) to 63 s (bands at 95 k-points) on 16 vCPUs (AMD EPYC), summing to 7.2 min.", "BoltzTraP2, band interpolation and Boltzmann transport, 4 runs (14 atoms): from 5 s (8 bands, 95 irreducible k-points) to 18 s (9 bands, 1,530 irreducible k-points) on 4 vCPUs (AMD EPYC), summing to 36 s.", "Together these used 2.0 vCPU-hours."]}}